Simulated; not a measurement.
{"formula": "CsGaS2", "space_group": "C2/c", "property": "band gap", "method": {"name": "HSE06, without phonons or spin–orbit coupling, but for the values that name the coupling", "program": "dft"}, "notes": ["HSE06's band edges were sought on its k-mesh, at points where the ground state's bands lie at or near their edges, and where its own levels pointed to a narrower gap. So a place that symmetry doesn't fix is usually taken from those bands, and is only rough.", "Coordinates of k are in the reciprocal axes of the conventional cell.", "The remaining notes are on the crystal's structure and ground state.", "A real form can lie above another if it is made at high pressure or temperature. DFT can also misrank two forms, as r²SCAN puts rutile above anatase, and hcp Co above bcc."], "structure": {"cell": {"a": 7.338, "b": 12.148, "c": 5.9, "beta": 113.45}, "sites": [["Cs", "4e", 0, 0.1443, 0.25], ["Ga", "4e", 0, 0.5033, 0.25], ["S", "8f", 0.1829, 0.3983, 0.0956]], "relaxed_in": "r²SCAN+rVV10", "starting_structure": "a measured one from the Crystallography Open Database"}, "values": {"band_gap_eV": 4.42, "gap_type": "indirect, but nearly direct", "valence_top_at": "near k = (0, 0.5, 0)", "conduction_bottom_at": "Γ", "least_direct_gap_eV": 4.43, "least_direct_gap_at": "Γ", "band_gap_with_spin_orbit_eV": 4.42}, "ground_state": {"method": "r²SCAN+rVV10", "program": "dft", "energy_above_hull_meV_per_atom": 26, "band_gap_eV": 3.75, "magnetic_order": "none"}, "notes_on_the_results": {"notes": ["At their nearest, the two edges' k-points lie 0.26 Å⁻¹ apart.", "Spin–orbit coupling doesn't change the gap in r²SCAN on this structure, and so is taken not to change HSE06's.", "The remaining notes are on the crystal's structure and ground state.", "The crystal lies 26 meV per atom above another structure of this formula, one from OQMD in space group C2/c too but with its atoms arranged differently."], "on_the_method": {"known_error": "In our tests on crystals other than halides to which it gave 4 to 6 eV, HSE06 missed 14 measured band gaps by 0.4 eV on average, nearly always too narrow, and 28 edges of absorption by as much, either way."}}, "run_times": {"this_property": ["HSE06 single point with band energies (8 atoms, 24 k-points, bands at 8 k-points): 14 s on 16 vCPUs (Intel Xeon).", "r²SCAN single point, 2 runs (8 atoms): 7 s (36 k-points) and 11 s (160 k-points) on 4 vCPUs (AMD EPYC).", "r²SCAN single point with band energies, 2 runs (8 atoms, 36 k-points): 10 s (bands at 56 k-points) and 12 s (bands at 98 k-points) on 4 vCPUs (AMD EPYC).", "r²SCAN+SOC single point with band energies (8 atoms, 36 k-points, with a search for the band edges over many further k-points): 13 s on 16 vCPUs (AMD EPYC).", "Together these used 9.9 vCPU-minutes.", "Of these, the runs added for a study of the band edges with spin–orbit coupling (methods run: r²SCAN, r²SCAN+SOC) used 6.1 vCPU-minutes.", "A calculation may also rest on runs that weren't added for it."]}}